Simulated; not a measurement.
{"formula": "Ag2GeS3", "space_group": "Cc", "property": "surface energy and band edges", "of": {"face": "(0 1 0)", "termination": "Ag, with S at 0.20 Å beneath it as cut"}, "method": {"name": "r²SCAN on a slab, with HSE06 for the band edges that are marked so", "program": "dft", "known_error": "In our tests on ten faces, ionisation energies were on average 0.4 eV off in HSE06 and 0.8 in r²SCAN, and up to 1.1 and 1.7 too low (MgO), and seven faces' affinities 0.3 and 0.4 eV off on average, and up to 0.9 and 1.2; the surface energy is untested."}, "notes": ["The cut breaks 13.9 Ag–S (2.51 to 2.61 Å) bonds per nm², for the two new faces together.", "The slab is bare and stoichiometric. A learned potential (PET-OMat) chose its cut and starting positions, from which r²SCAN relaxed it, with its middle held. A reconstruction may have been missed.", "The remaining notes are on the crystal's structure and ground state.", "r²SCAN puts Cu's and Ag's filled d levels too high, so such a compound's gap is typically 0.6 to 1.1 eV too narrow, and can close."], "caution": "Some of these results are doubtful; see the notes after them.", "structure": {"cell": {"a": 6.739, "b": 12.371, "c": 6.639, "beta": 105.44}, "sites": [["Ag", "4a", 0, 0.0971, 0], ["Ag", "4a", 0.0213, 0.2593, 0.5112], ["Ge", "4a", 0.4751, 0.0804, 0.4801], ["S", "4a", 0.1058, 0.4334, 0.3427], ["S", "4a", 0.1252, 0.2753, 0.9027], ["S", "4a", 0.1406, 0.0812, 0.3997]], "relaxed_in": "r²SCAN", "starting_structure": "a calculated one from the Open Quantum Materials Database", "slab": {"atoms": 36, "thickness_A": 18.6, "surface_cell": {"a": 6.64, "b": 6.74, "gamma": 105.4}}}, "values": {"surface_energy_J_per_m2": 0.43, "ionisation_energy_eV": 5.71, "electron_affinity_eV": 4.83, "ionisation_energy_hse06_eV": 6.13, "electron_affinity_hse06_eV": 4.59, "gap_at_face_eV": 0.88, "tensile_surface_stress_averaged_over_directions_N_per_m": 0.1, "outer_atoms_move_out_from_slab_middle_A": {"Ag": -0.7}}, "ground_state": {"method": "r²SCAN", "program": "dft", "energy_above_hull_meV_per_atom": 7, "magnetic_order": "none"}, "notes_on_the_results": {"notes": ["Relaxing moves Ag atoms by up to 1.1 Å, so the values are of a face that has rearranged, and may no longer end as it was cut.", "The surface stress isn't converged with thickness: a thinner slab gives -0.1 N/m.", "Another cut of this face gives 0.38 J/m².", "The remaining notes are on the crystal's structure and ground state.", "Started from a learned potential's guess instead, DFT relaxes the crystal into another form, with space group Cc and 21.77 Å³ per atom, which is 7 meV per atom lower.", "The crystal lies 7 meV per atom above another structure of this formula, one from our own calculations in space group Cc too but with its atoms arranged differently."]}, "run_times": {"this_property": ["The learned potential PET-OMat, first guess at the structure, which DFT may not use (12 atoms): 8 s on 4 vCPUs (AMD EPYC).", "The learned potential PET-OMat, screening and relaxations of candidate slabs, 5 runs (at most 128 atoms): from 57 s (1 face) to 6.2 min (14 faces) on 16 vCPUs (AMD EPYC), summing to 13 min.", "r²SCAN single point, 25 runs: from 19 s (24 atoms, 25 k-points, cell with vacuum) to 8.7 min (120 atoms, 30 k-points, cell with vacuum) on 16 vCPUs (AMD EPYC), summing to 43 min.", "r²SCAN single point, 7 runs: from 20 s (24 atoms, 9 k-points, cell with vacuum) to 48 s (12 atoms, 160 k-points) on 4 vCPUs (AMD EPYC), summing to 3.8 min.", "r²SCAN relaxation in a fixed cell, 4 runs (16 k-points, cell with vacuum): from 30 s (24 atoms, 7 steps) to 58 s (36 atoms, 8 steps) on 16 vCPUs (AMD EPYC), summing to 2.6 min.", "r²SCAN single point with band energies, 2 runs (36 atoms, 25 k-points, bands at 20 k-points, cell with vacuum): 53 to 54 s each on 16 vCPUs (AMD EPYC).", "r²SCAN single point with band energies, 2 runs (12 atoms, bands at 1 k-point): 16 s (4×4×4 k-mesh) and 17 s (80 k-points) on 4 vCPUs (AMD EPYC).", "HSE06 single point with band energies (12 atoms, 4×4×4 k-mesh, bands at 1 k-point): 32 s on 16 vCPUs (AMD EPYC).", "HSE06 single point, 2 runs (24 atoms, 9 k-points, cell with vacuum): 59 s to 1.9 min each on 16 vCPUs.", "Together these used 17 vCPU-hours.", "These runs were for 10 cuts of its faces together."]}}